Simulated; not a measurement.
{"formula": "TbTm3(PO4)4", "space_group": "Cm", "property": "effective masses", "method": {"name": "r²SCAN without spin–orbit coupling or phonons, as the bare bands' conductivity masses, averaged over each edge's carriers at 300 K", "program": "Our DFT code and BoltzTraP2 26.3.1"}, "notes": ["A carrier's mass is the harmonic mean over directions.", "The distance to the next band is the least at one k-point, among the states within 0.1 eV of the edge.", "Real 4f levels, which are left out, can lie within the gap, and then take the place of a band edge.", "The calculated cell is nearly 2 copies of a smaller one. That folds the bands, so the next band can be the same one, brought from another wavevector.", "The remaining notes are on the crystal's structure and ground state.", "Tb and Tm are calculated as trivalent, with their 4f electrons held in the core, so those moments and levels are left out. Their PAW files are pslibrary's, regenerated with an added f projector that was set by agreement with VASP.", "Tb's filled 4f level can really lie above the anions' bands, and narrow the gap greatly. Tm's empty 4f level may really lie below the conduction band, and narrow the gap.", "The gap in r²SCAN is usually too narrow, unless a real 4f level lies inside it."], "caution": "Some of these results are doubtful; see the notes after them.", "structure": {"cell": {"a": 9.075, "b": 6.835, "c": 9.075, "beta": 97.72}, "sites": [["Tb", "2a", 0.0002, 0, 0.0001], ["Tm", "2a", 0.125, 0, 0.6242], ["Tm", "2a", 0.5002, 0, 0.5002], ["Tm", "2a", 0.6254, 0, 0.126], ["P", "2a", 0.252, 0, 0.2516], ["P", "2a", 0.3762, 0, 0.8733], ["P", "2a", 0.7484, 0, 0.7486], ["P", "2a", 0.8742, 0, 0.3769], ["O", "2a", 0.2076, 0, 0.8793], ["O", "2a", 0.2444, 0, 0.4202], ["O", "2a", 0.3832, 0, 0.7047], ["O", "2a", 0.4208, 0, 0.2441], ["O", "2a", 0.7055, 0, 0.3839], ["O", "2a", 0.7399, 0, 0.9172], ["O", "2a", 0.8803, 0, 0.2082], ["O", "2a", 0.9167, 0, 0.7399], ["O", "4b", 0.1677, 0.3237, 0.6681], ["O", "4b", 0.1722, 0.1771, 0.1717], ["O", "4b", 0.4559, 0.3241, 0.4568], ["O", "4b", 0.4566, 0.1745, 0.9555]], "relaxed_in": "r²SCAN", "starting_structure": "a guess, made by putting other elements into another crystal's structure, and relaxing or resizing it with learned potentials"}, "values": {"electron_mass_mₑ": 1.7, "electron_masses_by_direction_mₑ": {"along b": 1.3, "at 4° from [10−1]": 1.8, "at 4° from [101]": 2.4}, "electron_density_of_states_mass_mₑ": 3.5, "effective_density_of_conduction_states_at_300_K_per_cm3": 1.6e+20, "distance_to_the_next_conduction_band_eV": 0.09, "hole_mass_mₑ": 3.1, "hole_masses_by_direction_mₑ": {"along b": 2.3, "along [10−1]": 2.4, "along [101]": 8.2}, "hole_density_of_states_mass_mₑ": 4.1, "effective_density_of_valence_states_at_300_K_per_cm3": 2.1e+20, "distance_to_the_next_valence_band_eV": 0.02}, "ground_state": {"method": "r²SCAN", "program": "our DFT code", "energy_above_hull_meV_per_atom": 2, "magnetic_order_without_4f_moments": "none"}, "notes_on_the_results": {"on_the_method": {"known_error": "We have no test on bands as narrow as its holes', whose masses depend strongly on the functional, and whose real carriers often hop as small polarons."}}, "run_times": {"this_property": ["Our DFT code, r²SCAN single point with band energies, 6 runs (24 atoms, 32 k-points): from 19 s (bands at 55 k-points) to 1.9 min (bands at 320 k-points) on 16 vCPUs (Intel Xeon), summing to 6.0 min.", "Our DFT code, r²SCAN single point with band energies (24 atoms, 32 k-points, bands at 1 k-point): 24 s on 4 vCPUs (Intel Xeon).", "BoltzTraP2, band interpolation and Boltzmann transport (24 atoms, 9 bands, 821 irreducible k-points): 26 s on 4 vCPUs (AMD EPYC).", "Together these used 99 vCPU-minutes."]}}